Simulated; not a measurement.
{"formula": "La3CuN3", "space_group": "P4/mmm", "property": "surface energy and work function", "of": {"face": "(1 1 0)", "termination": "La3CuN3, with La3CuN3 at 2.67 Å beneath it as cut"}, "method": {"name": "r²SCAN on a slab", "program": "dft", "known_error": "In our r²SCAN tests, work functions were 0.2 eV too low on average and up to 0.7 (37 faces of 16 crystals), and five elements' mean surface energies within 21% of measurement; compounds' are untested."}, "notes": ["The surface stress is rough: in our test on one face of a metal, it went from 0.8 to 1.9 N/m with the mesh and the thickness.", "The cut breaks 21.5 La–La (3.67 to 3.77 Å), 12.9 La–N (2.67 Å) and 8.6 La–Cu (3.24 Å) bonds per nm², for the two new faces together.", "The slab is bare and stoichiometric. A learned potential (PET-OMat) chose its cut and starting positions, from which r²SCAN relaxed it. A reconstruction may have been missed, and no other thickness was tried."], "caution": "Some of these results are doubtful; see the notes after them.", "values": {"surface_energy_J_per_m2": 0.79, "work_function_eV": 1.82, "tensile_surface_stress_averaged_over_directions_N_per_m": 1.4, "outer_atoms_move_out_from_slab_middle_A": {"La": -0.08, "N": -0.18, "Cu": -0.12}}, "structure": {"cell": {"a": 3.771, "c": 8.725}, "sites": [["La", "1a", 0, 0, 0], ["La", "2h", 0.5, 0.5, 0.2898], ["Cu", "1b", 0, 0, 0.5], ["N", "1c", 0.5, 0.5, 0], ["N", "2g", 0, 0, 0.2854]], "relaxed_in": "r²SCAN", "starting_structure": "a calculated one from the Alexandria database", "slab": {"atoms": 28, "thickness_A": 10.7, "surface_cell": {"a": 5.33, "b": 8.73, "gamma": 90.0}}}, "ground_state": {"method": "r²SCAN", "program": "dft", "energy_above_hull_meV_per_atom": 28, "magnetic_order": "none"}, "notes_on_the_results": {"notes": ["Those differ slightly, which adds to the error of any difference between the runs, and can by itself fail a check."]}, "run_times": {"this_property": ["The learned potential PET-OMat, first guess at the structure, which DFT may not use (7 atoms): 7 s on 4 vCPUs (AMD EPYC).", "The learned potential PET-OMat, screening and relaxations of candidate slabs, 3 runs (at most 112 atoms): from 41 s (1 face) to 5.0 min (14 faces) on 16 vCPUs (AMD EPYC), summing to 7.0 min.", "r²SCAN relaxation in a fixed cell, 2 runs (cell with vacuum): 44 s (28 atoms, 35 k-points, 5 steps) and 51 s (56 atoms, 25 k-points, 6 steps) on 16 vCPUs.", "r²SCAN single point, 3 runs: from 16 s (14 atoms, 1,152 k-points) to 37 s (28 atoms, 77 k-points, cell with vacuum) on 16 vCPUs, summing to 75 s.", "r²SCAN single point (7 atoms, 1,925 k-points): 1.8 min on 4 vCPUs (Intel Xeon).", "r²SCAN relaxation in a fixed cell (28 atoms, 50 k-points, cell with vacuum, 7 steps): 4.5 min on 16 vCPUs (AMD EPYC).", "r²SCAN single point, 2 runs (cell with vacuum): 2.3 min (28 atoms, 120 k-points) and 3.1 min (56 atoms, 64 k-points) on 16 vCPUs (AMD EPYC).", "Together these used 5.4 vCPU-hours.", "These runs were for 3 cuts of its faces together."]}}